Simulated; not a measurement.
{"formula": "PtSi64", "space_group": "R-3m", "property": "elastic stiffness", "method": {"name": "r²SCAN, from the stresses under strains of about 1% with the atoms relaxed, at 0 K", "program": "dft", "known_error": "In our tests of r²SCAN on semiconductors and insulators without moments, the bulk modulus was typically 6% from the measured one (167 crystals), and the shear modulus 4%, mostly too high (57)."}, "notes": ["The constants are the independent ones, in Voigt's notation, with x along a and y in the plane of a and b.", "The first three moduli are a polycrystal's, as Hill's means of Reuss's and Voigt's bounds, and they give the sound speeds and the Debye temperature. The hydrostatic bulk modulus is a single crystal's, in the limit of zero pressure. The minimum conductivity is Cahill's estimate of what vibrations alone would carry in the same solid fully disordered, at high temperature, and isn't the crystal's.", "An elastically stable crystal can still have unstable vibrations.", "The values leave out spin–orbit coupling.", "The remaining notes are on the crystal's structure and ground state.", "In an intermetallic compound, boride, carbide or silicide of a transition metal, the gap in r²SCAN can be too wide as well as too narrow."], "structure": {"cell": {"a": 15.456, "c": 18.919}, "sites": [["Pt", "3a", 0, 0, 0], ["Si", "6c", 0, 0, 0.1847], ["Si", "6c", 0, 0, 0.3102], ["Si", "18h", 0.0829, 0.9171, 0.3534], ["Si", "18h", 0.0829, 0.9171, 0.4784], ["Si", "18h", 0.0846, 0.9154, 0.8534], ["Si", "18h", 0.0884, 0.9116, 0.9777], ["Si", "18h", 0.1648, 0.8352, 0.6425], ["Si", "18h", 0.1666, 0.8334, 0.5182], ["Si", "36i", 0.0002, 0.2499, 0.3133], ["Si", "36i", 0.0005, 0.2507, 0.8113]], "relaxed_in": "r²SCAN", "starting_structure": "a calculated one from the Open Quantum Materials Database"}, "values": {"bulk_modulus_GPa": 97.0, "shear_modulus_GPa": 66.6, "young_modulus_GPa": 163, "poisson_ratio": 0.22, "elastically_stable": true, "elastic_constants_GPa": {"C11": 196, "C12": 54.8, "C13": 42.6, "C33": 202, "C44": 59.3, "C14": -11.6}, "density_g_per_cm3": 2.54, "hydrostatic_bulk_modulus_GPa": 97.0, "bulk_modulus_bounds_GPa": [97.0, 97.0], "shear_modulus_bounds_GPa": [65.2, 68.0], "universal_anisotropy_index": 0.21, "bulk_over_shear_modulus": 1.46, "young_moduli_along_x_y_z_GPa": [172, 172, 187], "linear_compressibilities_along_x_y_z_per_TPa": [3.39, 3.39, 3.52], "longitudinal_sound_speed_km_per_s": 8.56, "transverse_sound_speed_km_per_s": 5.13, "mean_sound_speed_km_per_s": 5.67, "debye_temperature_K": 621, "minimum_lattice_thermal_conductivity_W_per_m_K": 1.4}, "ground_state": {"method": "r²SCAN", "program": "dft", "energy_above_hull_meV_per_atom": 38, "magnetic_order": "none"}, "run_times": {"this_property": ["r²SCAN relaxation in a fixed cell for the elastic constants, 4 runs (65 atoms, 54 k-points, 4 steps): 49 to 71 s each on 16 vCPUs, summing to 3.9 min."]}}